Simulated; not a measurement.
{"material": "Hf(0001) on Li₂O(111) (antifluorite structure)", "family": "metal films on oxides and halides", "design": {"metal": "Hf(0001)", "substrate": "Li2O(111)"}, "interface": "Hf(0001) on Li₂O(111) (antifluorite structure)", "metal_structure": "hcp", "model": "A clean film on a clean face, at 0 K. It is strained to a common cell with at least six of its atoms to a layer, and never to a smaller one or a multiple of that, even where the two lattices match, so it usually meets the face at many different sites. The work of adhesion is the work to part them, or twice the metal's surface energy if that is less. The contact angle follows from it by the Young–Dupré equation.", "method": "r²SCAN+rVV10 with PAW at 450 eV, in the DFT code. The learned potential PET-MAD searched for the face's reconstruction and the film's placing, and DFT relaxed the lowest that it found, with the ceramic's lower half held and the film's outer layers rigid. There is no dipole correction. Each material's crystal and surface energy, and an insulator's band edges, were calculated once beforehand, and aren't among this design's timed runs.", "check_against_measurements": {"summary": "The work of adhesion was compared with published wetting, mostly read at second hand (Harding 1970, Ogino 1973, Li 1992, Gladkikh 2015, and others). Nearly all is of liquid drops, whose works were divided by 0.78, the median ratio of the liquids' measured tensions to the calculated surface energies. On 46 pairs, changes were 0.73 J/m² off, against 0.84 for predicting none, but changes of substrate alone were no better than predicting none, and Fe, Co and Ni on silica came out about 1 J/m² too low. So the least change is supported only for a change of metal. A single contact angle, fitted to all pairs, does better, at 0.60. Pairs that reacted in the laboratory were left out, though some are allowed here, such as Ti on MgO. The angle was not scored, and the height and the barrier are unchecked. Three pairs that were found later, on Y₂O₃ and BaTiO₃, were missed by 0.4 to 0.6 J/m², and leave those figures nearly as they are. Only 16 of the listed crystals were compared, so the rest are unchecked, as are films of Sb, Bi and compounds.", "properties": {"work of adhesion": {"bar": "missed, with an error in a change of 0.73 J/m² where at most 0.45 was allowed, and 73% of signs right where 80% were needed", "least_change_taken_as_resolved": "0.8 J/m²"}}, "failed": {"a work of adhesion's change between two substrates": "an error in a change of 0.68 J/m², against a bar of 0.45 and 0.60 for predicting no change"}}, "work_of_adhesion_J_per_m2": 0.81, "work_to_part_J_per_m2": 0.81, "work_to_part_before_sides_relax_J_per_m2": 1.67, "work_to_part_by_PET_MAD_J_per_m2": 0.85, "given_back_as_sides_relax_J_per_m2": {"film": 0.2, "ceramic": 0.67}, "contact_angle_degrees": 129, "metal_surface_energy_J_per_m2": 2.17, "ceramic_surface_energy_mean_of_both_faces_J_per_m2": 0.76, "first_layer_above_highest_ceramic_atom_angstrom": 2.57, "first_layer_to_nearest_ceramic_atom": {"Hf–Li": {"least_angstrom": 3.09, "mean_angstrom": 3.25, "film_atoms": 7, "film_atoms_near_the_least": 7, "near_means_within_angstrom": 0.35}, "Hf–O": {"least_angstrom": 1.94, "mean_angstrom": 3.82, "film_atoms": 7, "film_atoms_near_the_least": 1, "near_means_within_angstrom": 0.35}}, "in_the_top_angstrom_of_a_cell_of_the_bare_face": "1 Li and 1 O", "area_angstrom2": 63.1, "film_principal_strains": [0.0125, 0.0125], "angle_as_laid_between_film_shortest_in_plane_bond_and_face_shortest_repeat_degrees": 21.8, "k_mesh": [4, 4, 1], "electron_barrier_with_HSE06_edges_eV": 4.03, "ceramic_HSE06_gap_on_its_mesh_eV": 6.67, "barrier_range_over_the_middle_atoms_eV": 0.69, "barrier_definition": "The bulk's HSE06 conduction edge, lined up on the electrostatic potential at the slab's middle atoms, less the slab's r²SCAN+rVV10 Fermi level. The range is the span of those atoms' line-ups. That span is between single sites of a thin, relaxed slab, and isn't the mean's error. In 173 test designs the innermost atoms alone moved the mean by at most about 0.25 eV.", "bulk_HSE06_and_r2SCAN_edges_seconds_on_16_CPUs": 6, "structure_relaxed_by_PET_MAD": {"cell_angstrom": [[-1.613, 8.381, 0.0], [-6.452, -5.587, 0.0], [0.0, 0.0, 30.964]], "elements": ["Li", "Li", "Li", "Li", "Li", "Li", "Li", "O", "O", "O", "O", "O", "O", "O", "Li", "Li", "Li", "Li", "Li", "Li", "Li", "Li", "Li", "Li", "Li", "Li", "Li", "Li", "O", "O", "O", "O", "O", "O", "O", "Li", "Li", "Li", "Li", "Li", "Li", "Li", "Li", "Li", "Li", "Li", "Li", "Li", "Li", "O", "O", "O", "O", "O", "O", "O", "Li", "Li", "Li", "Li", "Li", "Li", "Li", "Li", "Li", "Li", "Li", "Li", "Li", "Li", "O", "O", "O", "O", "O", "O", "O", "Li", "Li", "Li", "Li", "Li", "Li", "Li", "Hf", "Hf", "Hf", "Hf", "Hf", "Hf", "Hf", "Hf", "Hf", "Hf", "Hf", "Hf", "Hf", "Hf", "Hf", "Hf", "Hf", "Hf", "Hf", "Hf", "Hf", "Hf", "Hf", "Hf", "Hf", "Hf", "Hf", "Hf"], "positions_angstrom": [[-3.231, 1.859, 5.5], [-1.618, 4.652, 5.5], [-6.456, 1.859, 5.5], [-1.618, -0.935, 5.5], [-6.456, -3.728, 5.5], [-4.844, -0.935, 5.5], [-4.844, 4.652, 5.5], [-4.842, 0.928, 6.133], [-3.229, 3.721, 6.133], [-1.616, 6.515, 6.133], [-3.229, -1.866, 6.133], [-1.616, 0.928, 6.133], [-6.455, -1.866, 6.133], [-6.455, 3.721, 6.133], [-6.456, -0.002, 6.797], [-4.843, 2.791, 6.797], [-3.23, 5.585, 6.797], [-4.843, -2.796, 6.797], [-3.23, -0.002, 6.797], [-1.618, 2.791, 6.797], [-0.005, -0.002, 6.797], [-4.839, 0.929, 8.118], [-3.226, 3.723, 8.118], [-1.613, 6.516, 8.118], [-3.226, -1.864, 8.118], [-1.613, 0.929, 8.118], [-6.452, -1.864, 8.118], [-6.452, 3.723, 8.118], [-6.45, 0.0, 8.782], [-4.837, 2.794, 8.782], [-3.224, 5.588, 8.782], [-4.837, -2.793, 8.782], [-3.224, 0.0, 8.782], [-1.611, 2.794, 8.782], [-8.062, 2.794, 8.782], [-3.226, 1.862, 9.442], [-1.613, 4.656, 9.442], [-6.452, 1.862, 9.442], [-1.613, -0.931, 9.442], [-6.452, -3.725, 9.442], [-4.839, -0.931, 9.442], [-4.839, 4.656, 9.442], [-6.492, -0.032, 10.748], [-4.846, 2.845, 10.748], [-3.224, 5.587, 10.742], [-4.841, -2.793, 10.757], [-3.177, -0.022, 10.747], [-1.612, 2.79, 10.756], [-0.0, 0.0, 10.757], [-3.249, 1.85, 11.464], [-1.62, 4.644, 11.42], [-6.426, 1.846, 11.464], [-1.598, -0.934, 11.42], [-6.45, -3.726, 11.428], [-4.834, -0.906, 11.464], [-4.842, 4.667, 11.419], [-4.837, 0.93, 11.822], [-3.24, 3.737, 12.079], [-1.619, 6.5, 12.08], [-3.203, -1.86, 12.078], [-1.597, 0.925, 12.092], [-6.466, -1.876, 12.089], [-6.456, 3.74, 12.089], [-3.099, 1.943, 13.455], [-1.628, 4.653, 13.394], [-6.58, 1.927, 13.451], [-1.603, -0.943, 13.397], [-6.452, -3.726, 13.447], [-4.828, -1.091, 13.446], [-4.836, 4.669, 13.394], [-4.844, 0.936, 15.198], [-3.243, 3.728, 14.055], [-1.606, 6.5, 14.054], [-3.212, -1.851, 14.056], [-1.625, 0.93, 14.049], [-6.442, -1.853, 14.047], [-6.445, 3.711, 14.046], [-6.615, -0.119, 14.933], [-4.86, 2.992, 14.932], [-3.226, 5.589, 14.797], [-4.79, -2.87, 14.846], [-3.042, -0.083, 14.94], [-1.572, 2.878, 14.85], [-6.533, -5.595, 14.84], [-3.459, 10.425, 17.968], [-6.456, 9.312, 17.147], [-3.898, 7.3, 17.974], [-9.466, 8.08, 17.971], [-6.98, 6.142, 17.969], [-6.007, 12.52, 17.97], [-7.319, 2.954, 17.974], [-5.341, 10.729, 20.31], [-8.25, 9.547, 20.315], [-5.774, 7.62, 20.313], [-4.84, 13.954, 20.374], [-8.788, 6.36, 20.371], [-6.214, 4.411, 20.373], [-2.745, 8.745, 20.375], [-3.456, 10.499, 22.95], [-6.451, 9.302, 22.95], [-3.917, 7.307, 22.95], [-9.447, 8.105, 22.95], [-6.912, 6.11, 22.95], [-5.99, 12.495, 22.95], [-7.373, 2.917, 22.95], [-5.299, 10.765, 25.464], [-8.294, 9.568, 25.464], [-5.76, 7.573, 25.464], [-4.838, 13.958, 25.464], [-8.755, 6.376, 25.464], [-6.221, 4.38, 25.464], [-2.765, 8.77, 25.464]]}, "structure_relaxed_by_DFT": {"cell_angstrom": [[-1.613, 8.381, 0.0], [-6.452, -5.587, 0.0], [0.0, 0.0, 30.964]], "elements": ["Li", "Li", "Li", "Li", "Li", "Li", "Li", "O", "O", "O", "O", "O", "O", "O", "Li", "Li", "Li", "Li", "Li", "Li", "Li", "Li", "Li", "Li", "Li", "Li", "Li", "Li", "O", "O", "O", "O", "O", "O", "O", "Li", "Li", "Li", "Li", "Li", "Li", "Li", "Li", "Li", "Li", "Li", "Li", "Li", "Li", "O", "O", "O", "O", "O", "O", "O", "Li", "Li", "Li", "Li", "Li", "Li", "Li", "Li", "Li", "Li", "Li", "Li", "Li", "Li", "O", "O", "O", "O", "O", "O", "O", "Li", "Li", "Li", "Li", "Li", "Li", "Li", "Hf", "Hf", "Hf", "Hf", "Hf", "Hf", "Hf", "Hf", "Hf", "Hf", "Hf", "Hf", "Hf", "Hf", "Hf", "Hf", "Hf", "Hf", "Hf", "Hf", "Hf", "Hf", "Hf", "Hf", "Hf", "Hf", "Hf", "Hf"], "positions_angstrom": [[-3.231, 1.859, 5.5], [-1.618, 4.652, 5.5], [-6.456, 1.859, 5.5], [-1.618, -0.935, 5.5], [-6.456, -3.728, 5.5], [-4.844, -0.935, 5.5], [-4.844, 4.652, 5.5], [-4.842, 0.928, 6.133], [-3.229, 3.721, 6.133], [-1.616, 6.515, 6.133], [-3.229, -1.866, 6.133], [-1.616, 0.928, 6.133], [-6.455, -1.866, 6.133], [-6.455, 3.721, 6.133], [-6.456, -0.002, 6.797], [-4.843, 2.791, 6.797], [-3.23, 5.585, 6.797], [-4.843, -2.796, 6.797], [-3.23, -0.002, 6.797], [-1.618, 2.791, 6.797], [-0.005, -0.002, 6.797], [-4.839, 0.929, 8.118], [-3.226, 3.723, 8.118], [-1.613, 6.516, 8.118], [-3.226, -1.864, 8.118], [-1.613, 0.929, 8.118], [-6.452, -1.864, 8.118], [-6.452, 3.723, 8.118], [-6.45, 0.0, 8.782], [-4.837, 2.794, 8.782], [-3.224, 5.588, 8.782], [-4.837, -2.793, 8.782], [-3.224, 0.0, 8.782], [-1.611, 2.794, 8.782], [-8.062, 2.794, 8.782], [-3.226, 1.862, 9.442], [-1.613, 4.656, 9.442], [-6.452, 1.862, 9.442], [-1.613, -0.931, 9.442], [-6.452, -3.725, 9.442], [-4.839, -0.931, 9.442], [-4.839, 4.656, 9.442], [-6.497, -0.032, 10.75], [-4.843, 2.849, 10.75], [-3.225, 5.587, 10.743], [-4.841, -2.79, 10.762], [-3.174, -0.024, 10.75], [-1.614, 2.789, 10.762], [0.006, 0.001, 10.762], [-3.244, 1.852, 11.442], [-1.623, 4.646, 11.404], [-6.431, 1.85, 11.444], [-1.598, -0.936, 11.404], [-6.45, -3.725, 11.414], [-4.836, -0.909, 11.443], [-4.841, 4.67, 11.404], [-4.837, 0.931, 11.819], [-3.24, 3.747, 12.084], [-1.624, 6.494, 12.084], [-3.198, -1.861, 12.085], [-1.589, 0.913, 12.094], [-6.477, -1.874, 12.095], [-6.447, 3.753, 12.095], [-3.07, 1.957, 13.445], [-1.629, 4.657, 13.414], [-6.609, 1.947, 13.446], [-1.606, -0.947, 13.414], [-6.451, -3.725, 13.454], [-4.833, -1.11, 13.446], [-4.827, 4.668, 13.415], [-4.842, 0.929, 15.33], [-3.243, 3.721, 14.042], [-1.6, 6.503, 14.04], [-3.218, -1.845, 14.042], [-1.627, 0.925, 14.038], [-6.448, -1.847, 14.038], [-6.438, 3.714, 14.038], [-6.603, -0.111, 14.957], [-4.859, 2.977, 14.959], [-3.224, 5.587, 14.843], [-4.8, -2.872, 14.866], [-3.052, -0.074, 14.959], [-1.562, 2.864, 14.869], [-6.537, -5.58, 14.868], [-3.449, 10.411, 18.005], [-6.455, 9.304, 17.27], [-3.913, 7.301, 18.011], [-9.457, 8.097, 18.014], [-6.996, 6.141, 18.004], [-5.996, 12.506, 18.012], [-7.31, 2.968, 18.007], [-5.343, 10.705, 20.296], [-8.224, 9.562, 20.295], [-5.796, 7.636, 20.294], [-4.841, 13.957, 20.365], [-8.804, 6.361, 20.368], [-6.212, 4.425, 20.368], [-2.737, 8.735, 20.368], [-3.459, 10.499, 22.922], [-6.454, 9.302, 22.922], [-3.92, 7.306, 22.922], [-9.45, 8.104, 22.922], [-6.915, 6.109, 22.922], [-5.994, 12.494, 22.922], [-7.376, 2.916, 22.922], [-5.302, 10.765, 25.436], [-8.298, 9.568, 25.436], [-5.763, 7.572, 25.436], [-4.841, 13.958, 25.436], [-8.758, 6.375, 25.436], [-6.224, 4.38, 25.436], [-2.768, 8.77, 25.436]]}, "notes_on_the_results": {"warnings": ["The ceramic's top, from which the height is taken, is at its highest O, and 0.64 Å above the bare face's. Of the atoms in its outer 1 Å, 1 of 7 O has risen by 1.28 Å and 7 of 7 Li have risen by 0.15 to 0.27 Å. The rest have kept their heights within 0.1 Å."]}, "run_times": ["search of a film's placings with PET-MAD (112 atoms): 163 s on 16 vCPUs (AMD EPYC).", "r²SCAN+rVV10 relaxation of a slab, 5 runs (28 to 112 atoms): 46 to 533 s each on 16 vCPUs (AMD EPYC, Intel Xeon).", "r²SCAN+rVV10 levels of a slab (112 atoms): 155 s on 16 vCPUs (AMD EPYC)."]}